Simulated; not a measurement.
{"formula": "C5H4MgN2O5", "space_group": "P2_1", "property": "second-order optical susceptibility", "method": {"name": "r²SCAN perturbation theory to third order, for the electrons at low frequency with the ions held, on the structure from r²SCAN+rVV10", "program": "The DFT code, with our own scripts for the figures over directions", "known_error": "In our tests on 17 crystals with gaps over 1.5 eV in r²SCAN, a main entry was typically 15% from the one measured with infrared light and at worst 3 times it, in NaNO₂, and small entries were far rougher."}, "notes": ["The response has local fields but no excitons, and keeps r²SCAN's own gap, which is about 3.8 eV on its k-mesh, though a mesh can miss the band edges.", "d is half of χ⁽²⁾, in Voigt's notation with x along a, y along b and z normal to both. Symmetry, and Kleinman's at low frequency, gives the entries that aren't listed, and all change sign in the inverted crystal.", "A powder's d is Kurtz and Perry's root mean square over orientations, which ignores phase matching. The largest d is a size, without its sign.", "Miller's ratio is the powder's d over the cube of the mean linear susceptibility.", "The groups that contain hydrogen are held in one orientation here. In a real crystal such groups often turn or are disordered, which can average their share of the effect away.", "The remaining notes are on the crystal's structure and ground state.", "The gap in r²SCAN+rVV10 is typically 20 to 30% too narrow, by our tests."], "structure": {"cell": {"a": 7.001, "b": 7.41, "c": 7.285, "beta": 118.68}, "sites": [["Mg", "2a", 0.21, 0.0005, 0.3425], ["C", "2a", 0.0596, 0.6748, 0.058], ["C", "2a", 0.1274, 0.2858, 0.6001], ["C", "2a", 0.1581, 0.1817, 0.9588], ["C", "2a", 0.2343, 0.2272, 0.8213], ["C", "2a", 0.5046, 0.1403, 0.1237], ["O", "2a", 0.0423, 0.8784, 0.4714], ["O", "2a", 0.0755, 0.5901, 0.9172], ["O", "2a", 0.2218, 0.2389, 0.4959], ["O", "2a", 0.2211, 0.7524, 0.2102], ["O", "2a", 0.4805, 0.4618, 0.4262], ["N", "2a", 0.3282, 0.1251, 0.1444], ["N", "2a", 0.454, 0.1976, 0.9305], ["H", "2a", 0.3299, 0.6165, 0.7572], ["H", "2a", 0.3782, 0.3796, 0.4396], ["H", "2a", 0.3976, 0.5701, 0.3582], ["H", "2a", 0.4363, 0.7191, 0.1228]], "relaxed_in": "r²SCAN+rVV10", "starting_structure": "a measured one from the Crystallography Open Database"}, "values": {"powder_d_pm_per_V": 1.25, "largest_d_with_pump_and_harmonic_polarised_alike_pm_per_V": 2.02, "light_polarised_for_that_d": "at θ = 44° from z and φ = 118° from x", "d_pm_per_V": {"d23": -1.15, "d14": 1.08, "d16": 0.67, "d22": -0.55}, "refractive_indices_for_light_polarised": {"along b": 1.5, "at θ = 17° from z and φ = 0° from x": 1.663, "at θ = 73° from z and φ = 180° from x": 1.76}, "miller_ratio_pm_per_V": 0.253}, "ground_state": {"method": "r²SCAN+rVV10", "program": "dft", "energy_above_hull_meV_per_atom": 123, "magnetic_order": "none"}, "run_times": {"this_property": ["r²SCAN DFPT Raman tensors and χ⁽²⁾ with their ground state (34 atoms, 3×3×3 k-mesh, further k-points of its own for the field's response): 54 s on 16 vCPUs (AMD EPYC)."]}}